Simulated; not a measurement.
{"formula": "Ba2CuMgSb2F14", "space_group": "P-1", "property": "refractive index and optical absorption", "method": {"name": "r²SCAN by independent particles, moved to HSE06's gap, without excitons, local fields, phonons or spin–orbit coupling", "program": "dft", "known_error": "We have no test on magnets, and in our tests on 54 other crystals with direct gaps over 1.2 eV, it missed the refractive index measured below the gap by 3% on average."}, "notes": ["The onsets share the error of HSE06's gap. In our tests on 44 magnetic insulators of 3d metals, HSE06 missed the measured gap, mostly an edge of absorption, by 0.7 eV on average, and was usually too wide.", "Coordinates of k are in the reciprocal axes of the conventional cell.", "The remaining notes are on the crystal's structure and ground state.", "r²SCAN can choose the wrong magnetic order, or give one to a crystal that really has none."], "caution": "Some of these results are doubtful; see the notes after them.", "structure": {"cell": {"a": 5.113, "b": 7.609, "c": 16.444, "alpha": 89.25, "beta": 89.01, "gamma": 72.05}, "sites": [["Ba", "2i", 0.2514, 0.3342, 0.1228], ["Ba", "2i", 0.3644, 0.353, 0.6302], ["Cu", "1a", 0, 0, 0], ["Cu", "1b", 0, 0, 0.5], ["Mg", "2i", 0.0427, 0.0036, 0.7712], ["Sb", "2i", 0.3757, 0.2135, 0.3678], ["Sb", "2i", 0.4333, 0.257, 0.8766], ["F", "2i", 0.072, 0.2057, 0.2531], ["F", "2i", 0.094, 0.2852, 0.9492], ["F", "2i", 0.0813, 0.0417, 0.1113], ["F", "2i", 0.1763, 0.4907, 0.3889], ["F", "2i", 0.2142, 0.8982, 0.4104], ["F", "2i", 0.1463, 0.3568, 0.7914], ["F", "2i", 0.2169, 0.1691, 0.5117], ["F", "2i", 0.2929, 0.795, 0.2435], ["F", "2i", 0.2707, 0.024, 0.6789], ["F", "2i", 0.3649, 1.0133, 0.8359], ["F", "2i", 0.3713, 0.8605, 0.9851], ["F", "2i", 0.3056, 0.5499, 0.9005], ["F", "2i", 0.3246, 0.7156, 0.5761], ["F", "2i", 0.5035, 0.3325, 0.2693]], "relaxed_in": "r²SCAN", "starting_structure": "a calculated one from the Materials Project"}, "values": {"refractive_index_at_long_wavelengths": 1.56, "electronic_permittivity": 2.44, "refractive_index_at_589_nm": 1.58, "refractive_index_at_589_nm_by_polarisation": {"at 24° from a": 1.57, "at 50° from b": 1.57, "at 40° from c": 1.59}, "birefringence_at_long_wavelengths": 0.026, "birefringence_at_589_nm": 0.027, "abbe_number": 60, "onset_of_direct_absorption_at_1_per_μm_eV": 6.61, "onset_above_band_gap_eV": 2.76, "onset_of_direct_absorption_at_10_per_μm_eV": 7.41, "direct_absorption_at_589_nm_per_μm": 0, "efficiency_of_an_ideal_solar_cell_0.5_μm_thick_by_direct_absorption_percent": 0.0}, "ground_state": {"method": "r²SCAN", "program": "dft", "energy_above_hull_meV_per_atom": 78, "magnetic_order": "ferromagnetic", "kind_of_order_is_decided_in_this_method": false}, "notes_on_the_results": {"notes": ["Every transition is moved up by 2.31 eV, which makes the least direct gap 3.86 eV, as in HSE06. That is also its band gap, to within 0.02 eV.", "The transition across r²SCAN's least direct gap, at the zone-boundary point k = (0, 0.5, 0), is forbidden or nearly so: its Kane energy 2|p|²/m is under 0.01 eV. No transition at that point up to 3.0 eV higher has a mean Kane energy of 1 eV.", "Direct absorption that is under 1 per μm, but can still matter in a thick piece, begins at the least direct gap of 3.86 eV.", "Some polarisation reaches 1 per μm at 4.06 eV, but from 5.14 to 6.49 eV none does, and only at 7.08 eV do they all. The first polarisation lies at 22° from c and the last at 27° from b, 79° apart. In between, the strongest absorption falls back to 0.00 per μm, at 5.73 eV.", "Up to 11 eV, the mean ε₂, smoothed by 0.1 eV, has peaks of 2.1 at 7.8 eV and 2.5 at 8.6 eV.", "The shift exceeds the gap that it corrects, so the strength of the absorption near the edge is uncertain. Where that absorption is strong, the index is uncertain too, even at long wavelengths. In a magnet one shift for all transitions is crude, and those within an ion's own shell, which colour many such crystals, are missing. If p, d or f levels of Sb form a band edge, spin–orbit coupling mixes them, which can brighten a weak or forbidden transition, though not one that parity forbids, and can shrink the spread between polarisations.", "A weaker band lies below the main absorption, and the onset at 1 per μm may be either's.", "The remaining notes are on the crystal's structure and ground state.", "The crystal's relaxation moved far from the starting structure.", "The magnetic order is undecided, since the lowest states are too close to rank with confidence.", "Without a U, the gap in r²SCAN of a compound with moments on an open d shell can be several times too narrow."]}, "run_times": {"this_property": ["HSE06 single point with band energies (40 atoms, 16 k-points, bands at 5 k-points, spin-polarised): 2.2 min on 32 vCPUs (Intel Xeon).", "r²SCAN single point with independent-particle optics (40 atoms, 96 k-points, 324 bands, k·p interpolation between the k-points, spin-polarised): 3.1 min on 16 vCPUs (AMD EPYC).", "r²SCAN single point with independent-particle optics (40 atoms, 96 k-points, 1 k-point for the optics, 78 empty bands, spin-polarised): 5.2 min on 16 vCPUs (Intel Xeon).", "Together these used 3.4 vCPU-hours."]}}